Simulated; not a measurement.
{"formula": "BaYPd2As2", "space_group": "P-3m1", "property": "surface energy and work function", "of": {"face": "(0 0 0 1)", "termination": "half a plane of Ba, with PdAs at 2.40 Å beneath it as cut"}, "method": {"name": "r²SCAN on a slab", "program": "dft", "known_error": "In our r²SCAN tests, work functions were 0.2 eV too low on average and up to 0.7 (37 faces of 16 crystals), and five elements' mean surface energies within 21% of measurement; compounds' are untested."}, "notes": ["The surface stress is rough: in our test on one face of a metal, it went from 0.8 to 1.9 N/m with the mesh and the thickness.", "The cut leaves half of one plane on each side, and a face that ends in a whole plane can have very different values.", "The cut breaks 18.5 Ba–As (3.45 Å) bonds per nm², for the two new faces together.", "The slab is bare and stoichiometric. A learned potential (PET-OMat) chose its cut and starting positions, from which r²SCAN relaxed it, with its middle held. A reconstruction may have been missed, and no other thickness was tried."], "caution": "Some of these results are doubtful; see the notes after them.", "values": {"surface_energy_J_per_m2": 0.98, "work_function_eV": 1.39, "tensile_surface_stress_averaged_over_directions_N_per_m": 0.5, "outer_atoms_move_out_from_slab_middle_A": {"Ba": -0.38}}, "structure": {"cell": {"a": 4.329, "c": 8.512}, "sites": [["Ba", "1a", 0, 0, 0], ["Y", "1b", 0, 0, 0.5], ["Pd", "2d", "1/3", "2/3", 0.2851], ["As", "2d", "1/3", "2/3", 0.7202]], "relaxed_in": "r²SCAN", "starting_structure": "a calculated one from the Alexandria database", "slab": {"atoms": 24, "thickness_A": 17.0, "surface_cell": {"a": 4.33, "b": 7.5, "gamma": 90.0}}}, "ground_state": {"method": "r²SCAN", "program": "dft", "energy_above_hull_meV_per_atom": 0, "magnetic_order": "none"}, "notes_on_the_results": {"notes": ["Those differ slightly, which adds to the error of any difference between the runs, and can by itself fail a check."]}, "run_times": {"this_property": ["The learned potential PET-OMat, first guess at the structure, which DFT may not use (6 atoms): 12 s on 4 vCPUs (AMD EPYC).", "The learned potential PET-OMat, screening and relaxations of candidate slabs, 3 runs (at most 112 atoms): from 29 s (1 face) to 2.4 min (12 faces) on 16 vCPUs, summing to 3.5 min.", "r²SCAN relaxation in a fixed cell, 3 runs (cell with vacuum): from 39 s (24 atoms, 45 k-points, 5 steps) to 66 s (30 atoms, 36 k-points, 7 steps) on 16 vCPUs (AMD EPYC), summing to 2.5 min.", "r²SCAN single point, 3 runs: from 17 s (12 atoms, 832 k-points) to 40 s (30 atoms, 65 k-points, cell with vacuum) on 16 vCPUs (AMD EPYC), summing to 91 s.", "r²SCAN single point, 2 runs (6 atoms): 1.7 min (1,560 k-points) and 1.7 min (1,638 k-points) on 4 vCPUs (AMD EPYC).", "r²SCAN single point (24 atoms, 104 k-points, cell with vacuum): 75 s on 16 vCPUs (AMD EPYC).", "Together these used 2.6 vCPU-hours.", "These runs were for 3 cuts of its faces together."]}}